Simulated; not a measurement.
{"formula": "Sc3Pd4Cd", "space_group": "R-3m", "property": "relaxed structure and formation energy", "method": {"name": "r²SCAN", "program": "dft", "known_error": "On alloys and other crystals with few anions or none in our tests, it missed measured formation enthalpies by 0.05 eV per atom and volumes by 1.5% on average. Its competing phases and elements may have used any of our builds. Put on one zero, their energies agreed within 0.13 meV per atom in nine of ten, but about one magnetic run in fifty ended in another state."}, "notes": ["A learned potential took the relaxation's first steps, and DFT finished it. No distortion of lower symmetry was looked for, except any that an order of spins or orbitals brings, so the crystal may be unstable against one.", "The hull is built from a list of measured and predicted phases of these elements, in the same method. Most of those were relaxed by a learned potential and then loosely by DFT, which in a few left the potential's cell as it was.", "In our tests the cohesive energies of 22 transition metals missed by 0.4 eV per atom on average, and a compound carries its elements' errors in proportion.", "The states at the Fermi level are averaged over about 0.1 eV.", "A label such as Sc1 counts that element's sites, in the structure's order.", "The formation energy is relative to hcp Sc (ferromagnetic in r²SCAN, unlike the real metal; the moments lower that metal by about 40 meV per Sc atom), fcc Pd (ferromagnetic in r²SCAN, unlike the real metal; the moments lower that metal by about 10 meV per Pd atom) and hcp Cd.", "Our list of phases has no other structure of this formula, so none was compared."], "values": {"formation_energy_eV_per_atom": -0.836, "energy_above_hull_meV_per_atom": 0, "cohesive_energy_eV_per_atom": 4.53, "band_gap_eV": 0.0, "states_at_fermi_level_per_eV_per_atom": 0.61, "unenhanced_sommerfeld_coefficient_mJ_per_K2_per_mol_of_atoms": 1.45, "density_g_per_cm3": 7.96, "volume_Å3_per_atom": 17.54, "magnetic_order": "none", "dimensions_of_bonding": 3, "is_polar": false, "nearest_neighbours_Å": {"Sc–Pd": 2.71, "Pd–Cd": 2.88}, "neighbours": {"Sc1": "8 Pd (2 at 2.71 and 6 at 2.81 Å) and 6 Sc at 3.33 Å", "Sc2": "8 Pd at 2.77 to 2.91 Å, 3 Cd at 3.22 Å and 3 Sc at 3.33 Å", "Pd1": "5 Sc (1 at 2.71, 3 at 2.77 and 1 at 2.85 Å), 3 Cd at 2.88 Å and 3 Pd at 3.25 Å", "Pd2": "7 Sc (3 at 2.81, 1 at 2.84 and 3 at 2.91 Å), 1 Cd at 2.92 Å and 6 Pd (3 at 3.17 and 3 at 3.25 Å)", "Cd": "8 Pd (6 at 2.88 and 2 at 2.92 Å) and 6 Sc at 3.22 Å"}, "lowest_mixture_of_other_formulas": [{"formula": "Sc2Pd3Cd", "space_group": "P-3m1", "share_of_atoms": 0.5, "formation_energy_eV_per_atom": -0.809, "structure_is_from": "Alexandria"}, {"formula": "Sc5Pd6Cd", "space_group": "Immm", "share_of_atoms": 0.5, "formation_energy_eV_per_atom": -0.861, "structure_is_from": "Alexandria"}], "energy_above_that_mixture_meV_per_atom": -1}, "structure": {"cell": {"a": 4.635, "c": 22.627}, "sites": [["Sc", "3a", 0, 0, 0], ["Sc", "6c", 0, 0, 0.2454], ["Pd", "6c", 0, 0, 0.1196], ["Pd", "6c", 0, 0, 0.3711], ["Cd", "3b", 0, 0, 0.5]], "relaxed_in": "r²SCAN", "before_relaxation": {"source": "a calculated one from the Alexandria database", "space_group": "R-3m", "cell": {"a": 4.657, "c": 22.897}, "sites": [["Sc", "3a", 0, 0, 0], ["Sc", "6c", 0, 0, 0.246], ["Pd", "6c", 0, 0, 0.1196], ["Pd", "6c", 0, 0, 0.3706], ["Cd", "3b", 0, 0, 0.5]]}}, "notes_on_the_results": {"notes": ["The relaxed crystal is itself among the listed phases, one from Alexandria.", "No lower state came from starting with parallel or opposed spins."]}, "run_times": {"relaxation_and_ground_state": ["The learned potential PET-MAD, first guess at the structure, which DFT may not use (8 atoms): 8 s on 4 vCPUs (Intel Xeon).", "r²SCAN single point, 10 runs: from 7 s (8 atoms, 256 k-points, light settings) to 40 s (16 atoms, 128 k-points, spin-polarised, light settings) on 4 vCPUs (Intel Xeon), summing to 3.0 min.", "r²SCAN single point, 2 runs (16 atoms, 128 k-points, spin-polarised, light settings): 18 to 19 s each on 16 vCPUs (Intel Xeon).", "r²SCAN relaxation (8 atoms, 256 k-points, 4 steps): 11 s on 4 vCPUs (Intel Xeon).", "r²SCAN single point with band energies (8 atoms, 392 k-points, bands at 154 k-points): 21 s on 4 vCPUs (Intel Xeon).", "Together these used 24 vCPU-minutes."]}}